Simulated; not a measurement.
{"formula": "NaCuPO4", "space_group": "P2_12_12_1", "property": "relaxed structure and formation energy", "method": {"name": "r²SCAN", "program": "dft", "known_error": "On oxides and halides in our tests, it missed measured formation enthalpies by 0.07 eV per atom and volumes by 1% on average. Its competing phases and elements may have used any of our builds. Put on one zero, their energies agreed within 0.13 meV per atom in nine of ten, but about one magnetic run in fifty ended in another state."}, "notes": ["A learned potential took the relaxation's first steps, and DFT finished it. No distortion of lower symmetry was looked for, except any that an order of spins or orbitals brings, so the crystal may be unstable against one.", "The hull is built from a list of measured and predicted phases of these elements, in the same method. Most of those were relaxed by a learned potential and then loosely by DFT, which in a few left the potential's cell as it was.", "In our tests the cohesive energies of 22 transition metals missed by 0.4 eV per atom on average, and a compound carries its elements' errors in proportion.", "A label such as O1 counts that element's sites, in the structure's order.", "The formation energy is relative to bcc Na, fcc Cu, black P (measured enthalpies usually start from red P or else from white P, which lies higher) and O₂ molecules.", "A real form can lie above another if it is made at high pressure or temperature. DFT can also misrank two forms, as r²SCAN puts rutile above anatase, and hcp Co above bcc.", "r²SCAN can choose the wrong magnetic order, or give one to a crystal that really has none."], "caution": "Some of these results are doubtful; see the notes after them.", "values": {"formation_energy_eV_per_atom": -1.971, "energy_above_hull_meV_per_atom": 6, "cohesive_energy_eV_per_atom": 4.79, "band_gap_eV": 1.69, "gap_is_direct": true, "least_direct_gap_eV": 1.69, "density_g_per_cm3": 3.63, "volume_Å3_per_atom": 11.87, "magnetic_order": "antiferromagnetic", "kind_of_order_is_decided_in_this_method": true, "net_moment_μB_per_formula_unit": 0.0, "dimensions_of_bonding": 3, "is_polar": false, "nearest_neighbours_Å": {"P–O": 1.53, "Cu–O": 1.91, "Na–O": 2.42}, "neighbours": {"Na": "7 O at 2.42 to 2.71 Å", "Cu": "5 O (4 at 1.91 to 2.02 and 1 at 2.33 Å)", "P": "4 O at 1.53 to 1.56 Å", "O1, O3 and O4": "1 P at 1.53 to 1.55 Å, 1 Cu at 1.93 to 2.02 Å (P–O–Cu 99 to 135°) and 2 Na at 2.42 to 2.71 Å", "O2": "1 P at 1.56 Å, 2 Cu at 1.91 and 2.33 Å and 1 Na at 2.42 Å"}, "shortest_distances_of_other_pairs_Å": {"Na–P": 3.03, "Na–Cu": 3.29, "Cu–Cu": 3.68, "Na–Na": 3.79}, "lowest_mixture_of_other_formulas": [{"formula": "Na6Cu9(PO4)8", "space_group": "P-1", "share_of_atoms": 0.786, "formation_energy_eV_per_atom": -1.911, "structure_is_from": "the Materials Project"}, {"formula": "Na4P2O7", "space_group": "P2_12_12_1", "share_of_atoms": 0.186, "formation_energy_eV_per_atom": -2.422, "structure_is_from": "the Materials Project"}, {"formula": "CuO", "space_group": "C2/c", "share_of_atoms": 0.029, "formation_energy_eV_per_atom": -0.771, "structure_is_from": "the Materials Project"}], "energy_above_that_mixture_meV_per_atom": 3}, "measured": ["Measured on NaCuPO4 (P21/c): volume 10.92 Å³/atom (297 K, diffraction)."], "structure": {"cell": {"a": 4.777, "b": 7.174, "c": 9.702}, "sites": [["Na", "4a", 0.0177, 0.2302, 0.1869], ["Cu", "4a", -0.0048, 0.0646, 0.5451], ["P", "4a", 0.0694, 0.9762, 0.8675], ["O", "4a", 0.1684, 0.037, 0.7234], ["O", "4a", 0.202, 0.7809, 0.8949], ["O", "4a", 0.2131, 0.1077, 0.9728], ["O", "4a", 0.2496, 0.5215, 0.1212]], "relaxed_in": "r²SCAN", "before_relaxation": {"source": "a calculated one from the Materials Project", "space_group": "P2_12_12_1", "cell": {"a": 4.848, "b": 7.312, "c": 9.838}, "sites": [["Na", "4a", 0.0167, 0.2329, 0.1876], ["Cu", "4a", 0.0008, 0.0643, 0.5425], ["P", "4a", 0.0637, 0.9723, 0.8653], ["O", "4a", 0.1654, 0.0265, 0.7212], ["O", "4a", 0.1945, 0.7796, 0.8963], ["O", "4a", 0.2066, 0.1056, 0.9681], ["O", "4a", 0.2459, 0.5232, 0.1247]]}}, "notes_on_the_results": {"notes": ["Through its 7 O, Na shares edges with 2 Na, 3 Cu and 2 P, and corners with 2 Na, 2 Cu and 3 P. Through its 5 O, Cu shares edges with 3 Na and 1 P, and corners with 2 Na, 2 Cu (Cu–O–Cu 120°) and 3 P. Through its 4 O, P shares edges with 2 Na and 1 Cu, and corners with 3 Na and 3 Cu.", "The crystal lies 6 meV per atom above another structure of this formula, a measured one (COD 2001497) in space group P2_1/c. That structure has a formation energy of −1.976 eV per atom and 10.9 Å³ per atom, and is listed with 28 atoms in its primitive cell. On its own mesh of k-points, that structure's gap is 1.1 eV in r²SCAN (a full calculation may find another magnetic order, and a gap that differs by about 1 eV).", "The relaxed crystal is itself among the listed phases, one from the Materials Project, and the Materials Project or the COD lists a sample in its space group.", "The band gap is direct, at the zone-boundary point k = (0.5, 0.5, 0). Here k is in the reciprocal axes of the conventional cell.", "Without a U, the gap in r²SCAN of a compound with moments on an open d shell can be several times too narrow."]}, "run_times": {"relaxation_and_ground_state": ["The learned potential PET-MAD, first guess at the structure, which DFT may not use (28 atoms): 16 s on 4 vCPUs (AMD EPYC).", "r²SCAN single point, 4 runs (28 atoms): from 27 s (36 k-points, light settings) to 50 s (36 k-points, spin-polarised) on 4 vCPUs (AMD EPYC), summing to 2.6 min.", "r²SCAN single point, 14 runs (spin-polarised): from 13 s (28 atoms, 36 k-points, light settings) to 41 s (28 atoms, 120 k-points) on 16 vCPUs (AMD EPYC), summing to 4.8 min.", "r²SCAN relaxation (28 atoms, 36 k-points, spin-polarised, 6 steps): 30 s on 16 vCPUs (AMD EPYC).", "r²SCAN single point with band energies, 2 runs (28 atoms, 120 k-points, spin-polarised): 49 s (bands at 6 k-points) and 81 s (bands at 75 k-points) on 16 vCPUs (AMD EPYC).", "Together these used 2.2 vCPU-hours."]}}